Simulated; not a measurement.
{"formula": "GaS", "space_group": "P-6m2", "property": "one free layer's structure and bands, and the energy to peel it off the crystal", "method": {"name": "r²SCAN+rVV10, with HSE06 for the gap that is marked so", "program": "dft", "known_error": "In our tests its exfoliation energies lay within the wide scatter of measurements for three crystals and 35% under the one measurement for a fourth, the gaps of 11 monolayers were on average a fifth narrower than tunnelling spectra give on a substrate (which itself narrows them), and the ionisation energies of three dichalcogenides were within 0.15 eV of the usual values on a substrate, so that with the narrow gaps their affinities came out 0.4 to 0.6 eV too large, while wide-gap BN's ionisation energy was 1.5 eV too small. Those tests were all without HSE06."}, "notes": ["The layer's values leave out spin–orbit coupling.", "The shortest contact between the crystal's layers is S–S.", "The layer was relaxed with about 14 Å of vacuum between its images, keeping its symmetry, and wasn't tested for distortions or unstable vibrations. Its cell is converged to about 0.3% by its stress, with any steps made between relaxations in fixed cells.", "The space group and the ground state are the bulk crystal's, as are the sizes of the errors in the later notes, though their warnings about the method hold for the layer too.", "The remaining notes are on the crystal's structure and ground state.", "The gap in r²SCAN+rVV10 is typically 20 to 30% too narrow, by our tests."], "caution": "Some of these results are doubtful; see the notes after them.", "values": {"exfoliation_energy_meV_per_Å2": 15.4, "exfoliation_energy_meV_per_atom": 43, "layer_band_gap_eV": 2.79, "layer_gap_is_direct": false, "layer_least_direct_gap_eV": 3.25, "layer_valence_top_at": "a point 0.3 of the way from Γ to K", "layer_conduction_bottom_at": "M", "layer_band_gap_hse06_eV": 3.27, "layer_ionisation_energy_eV": 6.49, "layer_electron_affinity_eV": 3.69, "layer_magnetic_order": "none", "layer_thickness_between_outermost_nuclei_Å": 4.58, "layer_strain_when_freed_percent": 0.0, "layer_spacing_in_the_crystal_Å": 7.76, "shortest_contact_between_layers_Å": 3.79}, "structure": {"free_layer": {"layer_group_in_its_standard_setting": "p-6m2", "cell": {"a": 3.58, "b": 3.58, "gamma": 120.0}, "columns": ["element", "x", "y", "height_Å"], "atoms": [["Ga", 0.6667, 0.3333, -1.219], ["Ga", 0.6667, 0.3333, 1.219], ["S", 0.0, 0.0, -2.291], ["S", 0.0, 0.0, 2.291]], "relaxed_in": "r²SCAN+rVV10"}, "bulk_crystal": {"cell": {"a": 3.58, "c": 15.522}, "sites": [["Ga", "2g", 0, 0, 0.0785], ["Ga", "2h", "1/3", "2/3", 0.4215], ["S", "2g", 0, 0, 0.3525], ["S", "2i", "2/3", "1/3", 0.1475]], "relaxed_in": "r²SCAN+rVV10", "starting_structure": "a calculated one from the Alexandria database"}}, "ground_state": {"method": "r²SCAN+rVV10", "program": "dft", "energy_above_hull_meV_per_atom": 0, "magnetic_order": "none"}, "notes_on_the_results": {"notes": ["Where the edges lie is less sure than the gap, since other valleys may come close.", "In HSE06, by the DFT code, at the same positions and without spin–orbit coupling, the layer's gap is 3.27 eV, indirect by 0.50 eV. The crystal's gap in HSE06 is 2.40 eV."]}, "run_times": {"this_property": ["r²SCAN+rVV10 single point, 5 runs: from 6 s (4 atoms, 49 k-points, cell with vacuum) to 14 s (8 atoms, 98 k-points) on 4 vCPUs (AMD EPYC), summing to 39 s.", "r²SCAN+rVV10 relaxation in a fixed cell, 4 runs (4 atoms, 49 k-points, cell with vacuum): from 7 s (3 steps) to 8 s (5 steps) on 4 vCPUs (AMD EPYC), summing to 30 s.", "r²SCAN+rVV10 single point with band energies, 2 runs (4 atoms, 49 k-points, cell with vacuum): 10 s (bands at 40 k-points) and 13 s (bands at 54 k-points) on 4 vCPUs (AMD EPYC).", "HSE06 single point with band energies, 2 runs (98 k-points): 23 s (8 atoms, bands at 3 k-points) and 24 s (4 atoms, bands at 6 k-points, cell with vacuum) on 16 vCPUs (AMD EPYC).", "Together these used 19 vCPU-minutes."]}}